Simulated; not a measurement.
{"material": "amorphous Ta₀.₆Hf₀.₄O₂.₃ on 4H-SiC", "family": "amorphous insulators on GaN and silicon carbide", "design": {"channel": "4H-SiC", "host": "Ta", "guest": "Hf", "share": 0.4, "nitrogen": 0}, "what": "one periodic stack of amorphous Ta₀.₆Hf₀.₄O₂.₃ and 4H-SiC(0001), with two interfaces", "formula": "Hf12Ta18C120H24O81Si120", "method": "Quenched from the melt with the learned potential PET-MAD, and partly relaxed in r²SCAN with the channel's inner planes held. The barriers use this stack's line-up, HSE06 edges for the channel, and dielectric-dependent PBE0 edges for the vibrating glass. The channel is two mirrored halves, whose backs are capped with hydrogen and face each other across a gap.", "check_against_measurements": {"summary": "Barriers for holes were compared with 18 photoemission values from three groups, mostly of simple oxides on GaN. A change of insulator within one group's values was 0.63 eV off, against 1.03 eV for predicting no change, but among the metal oxides alone it was hardly better than predicting no change. Barriers for electrons failed the same check (1.6 eV off, no better than no change), and oxynitrides, the interface's own dipole and the other properties are unchecked.", "properties": {"barrier for holes": {"bar": "missed, with an error in a change of 0.63 eV, where 0.5 was allowed and predicting no change gives 1.03", "least_change_taken_as_resolved": "0.65 eV"}}, "failed": {"barrier for electrons": "an error in a change of 1.63 eV, against a bar of 0.50 and 1.60 for predicting no change"}}, "known_limit": "Against 12 measured cases on GaN and SiC, ten of this method's conduction edges were within about 0.8 eV, as often high as low. MgO's was about 3 eV too low, and that of an oxide of Al and Ti 1.5 eV too high. So a change in the barrier for electrons between insulators was no better than predicting none.", "caveats": ["By our own rule, a cell is partly crystallised if its cations' strongest Bragg peak is over half a perfect crystal's. Glassy ones have 0.15 to 0.4 of it, and some lie between.", "The hybrid's gaps of these glasses can miss those of real films by about 2 eV either way. Silica's is 9.9 eV against a measured 8.9 (Afanas'ev and Stesmans, 2000), and MgO's barriers on GaN are 2.3 eV for holes and 0.1 for electrons, against a measured 1.2 and 2.8 (Supardan and colleagues, 2019)."], "quench_ps": 13.8, "partly_crystallised": false, "strongest_bragg_peak_of_the_cations": 0.294, "barriers_ev": {"electrons": 0.499, "holes": 1.994}, "r2scan_gap_at_one_k_point_ev": 2.502, "largest_force_left_ev_angstrom": 0.121, "structure_from_learned_potential": {"lattice_angstrom": [[9.228, 5.328, 0.0], [-9.228, 5.328, 0.0], [0.0, 0.0, 45.484]], "sites_fractional": [["Si", 0.0045, 0.5011, 0.603], ["Si", 0.1664, 0.8358, 0.6005], ["Si", 0.9965, 0.0039, 0.6032], ["Si", 0.1656, 0.3339, 0.6014], ["Si", 0.3321, 0.672, 0.6033], ["Si", 0.3314, 0.1691, 0.6018], ["Si", 0.5002, 0.5006, 0.6012], ["Si", 0.6673, 0.8344, 0.6012], ["Si", 0.4978, 0.9994, 0.603], ["Si", 0.6651, 0.3263, 0.6056], ["Si", 0.8319, 0.6688, 0.6027], ["Si", 0.8341, 0.1666, 0.6012], ["C", 0.1664, 0.6684, 0.5879], ["C", 0.3339, 0.0032, 0.5884], ["C", 0.1653, 0.1678, 0.5882], ["C", 0.3334, 0.5035, 0.5893], ["C", 0.499, 0.8343, 0.589], ["C", 0.5023, 0.334, 0.5894], ["C", 0.6657, 0.6662, 0.5877], ["C", 0.8317, 0.9998, 0.5875], ["C", 0.6648, 0.1649, 0.5891], ["C", 0.8325, 0.4982, 0.5914], ["C", 0.9984, 0.8357, 0.5893], ["C", 0.0008, 0.3348, 0.5879], ["Si", 0.1666, 0.6666, 0.5469], ["Si", 0.3338, 0.0008, 0.547], ["Si", 0.166, 0.1666, 0.547], ["Si", 0.3333, 0.501, 0.5473], ["Si", 0.4996, 0.8336, 0.5473], ["Si", 0.5011, 0.3334, 0.5475], ["Si", 0.6665, 0.6665, 0.5467], ["Si", 0.8331, 0.9999, 0.5468], ["Si", 0.6659, 0.1663, 0.5475], ["Si", 0.8328, 0.4991, 0.5483], ["Si", 0.9993, 0.8338, 0.5474], ["Si", 0.0002, 0.3337, 0.5469], ["C", 0.1667, 0.5, 0.5334], ["C", 0.3333, 0.8333, 0.5334], ["C", 0.1667, 1.0, 0.5334], ["C", 0.3333, 0.3333, 0.5334], ["C", 0.5, 0.6667, 0.5334], ["C", 0.5, 0.1667, 0.5334], ["C", 0.6667, 0.5, 0.5334], ["C", 0.8333, 0.8333, 0.5334], ["C", 0.6667, 1.0, 0.5334], ["C", 0.8333, 0.3333, 0.5334], ["C", 0.0, 0.6667, 0.5334], ["C", 0.0, 0.1667, 0.5334], ["Si", 0.1667, 0.5, 0.4918], ["Si", 0.3333, 0.8333, 0.4918], ["Si", 0.1667, 1.0, 0.4918], ["Si", 0.3333, 0.3333, 0.4918], ["Si", 0.5, 0.6667, 0.4918], ["Si", 0.5, 0.1667, 0.4918], ["Si", 0.6667, 0.5, 0.4918], ["Si", 0.8333, 0.8333, 0.4918], ["Si", 0.6667, 1.0, 0.4918], ["Si", 0.8333, 0.3333, 0.4918], ["Si", 0.0, 0.6667, 0.4918], ["Si", 0.0, 0.1667, 0.4918], ["C", 0.1667, 0.6667, 0.4779], ["C", 0.3333, 0.0, 0.4779], ["C", 0.1667, 0.1667, 0.4779], ["C", 0.3333, 0.5, 0.4779], ["C", 0.5, 0.8333, 0.4779], ["C", 0.5, 0.3333, 0.4779], ["C", 0.6667, 0.6667, 0.4779], ["C", 0.8333, 0.0, 0.4779], ["C", 0.6667, 0.1667, 0.4779], ["C", 0.8333, 0.5, 0.4779], ["C", 0.0, 0.8333, 0.4779], ["C", 0.0, 0.3333, 0.4779], ["Si", 0.1667, 0.6667, 0.4364], ["Si", 0.3333, 0.0, 0.4364], ["Si", 0.1667, 0.1667, 0.4364], ["Si", 0.3333, 0.5, 0.4364], ["Si", 0.5, 0.8333, 0.4364], ["Si", 0.5, 0.3333, 0.4364], ["Si", 0.6667, 0.6667, 0.4364], ["Si", 0.8333, 0.0, 0.4364], ["Si", 0.6667, 0.1667, 0.4364], ["Si", 0.8333, 0.5, 0.4364], ["Si", 0.0, 0.8333, 0.4364], ["Si", 0.0, 0.3333, 0.4364], ["C", 1.0, 0.5, 0.4227], ["C", 0.1667, 0.8333, 0.4227], ["C", 0.0, 0.0, 0.4227], ["C", 0.1667, 0.3333, 0.4227], ["C", 0.3333, 0.6667, 0.4227], ["C", 0.3333, 0.1667, 0.4227], ["C", 0.5, 0.5, 0.4227], ["C", 0.6667, 0.8333, 0.4227], ["C", 0.5, 1.0, 0.4227], ["C", 0.6667, 0.3333, 0.4227], ["C", 0.8333, 0.6667, 0.4227], ["C", 0.8333, 0.1667, 0.4227], ["Si", 1.0, 0.5, 0.3811], ["Si", 0.1667, 0.8333, 0.3811], ["Si", 0.0, 0.0, 0.3811], ["Si", 0.1667, 0.3333, 0.3811], ["Si", 0.3333, 0.6667, 0.3811], ["Si", 0.3333, 0.1667, 0.3811], ["Si", 0.5, 0.5, 0.3811], ["Si", 0.6667, 0.8333, 0.3811], ["Si", 0.5, 1.0, 0.3811], ["Si", 0.6667, 0.3333, 0.3811], ["Si", 0.8333, 0.6667, 0.3811], ["Si", 0.8333, 0.1667, 0.3811], ["C", 0.1667, 0.6667, 0.3672], ["C", 0.3333, 0.0, 0.3672], ["C", 0.1667, 0.1667, 0.3672], ["C", 0.3333, 0.5, 0.3672], ["C", 0.5, 0.8333, 0.3672], ["C", 0.5, 0.3333, 0.3672], ["C", 0.6667, 0.6667, 0.3672], ["C", 0.8333, 0.0, 0.3672], ["C", 0.6667, 0.1667, 0.3672], ["C", 0.8333, 0.5, 0.3672], ["C", 0.0, 0.8333, 0.3672], ["C", 0.0, 0.3333, 0.3672], ["H", 0.1667, 0.6667, 0.3437], ["H", 0.3333, 0.0, 0.3437], ["H", 0.1667, 0.1667, 0.3437], ["H", 0.3333, 0.5, 0.3437], ["H", 0.5, 0.8333, 0.3437], ["H", 0.5, 0.3333, 0.3437], ["H", 0.6667, 0.6667, 0.3437], ["H", 0.8333, 0.0, 0.3437], ["H", 0.6667, 0.1667, 0.3437], ["H", 0.8333, 0.5, 0.3437], ["H", 0.0, 0.8333, 0.3437], ["H", 0.0, 0.3333, 0.3437], ["Si", 0.005, 0.5059, 0.0027], ["Si", 0.1716, 0.8345, 0.0009], ["Si", 0.0031, 0.0042, 0.9999], ["Si", 0.1658, 0.3362, 0.9994], ["Si", 0.3389, 0.6691, 0.0014], ["Si", 0.3326, 0.1709, 0.9988], ["Si", 0.5108, 0.5041, 0.997], ["Si", 0.6692, 0.8436, 0.9973], ["Si", 0.4984, 0.0007, 0.0003], ["Si", 0.6674, 0.335, 0.0004], ["Si", 0.8365, 0.6691, 0.0018], ["Si", 0.8351, 0.1744, 0.9979], ["C", 0.1722, 0.6709, 0.0154], ["C", 0.334, 0.0044, 0.0134], ["C", 0.167, 0.1698, 0.0137], ["C", 0.3386, 0.4997, 0.0122], ["C", 0.5038, 0.8374, 0.0143], ["C", 0.5008, 0.3354, 0.0131], ["C", 0.67, 0.6742, 0.0123], ["C", 0.8368, 0.0067, 0.0121], ["C", 0.6676, 0.1683, 0.0132], ["C", 0.8341, 0.5019, 0.0148], ["C", 0.0037, 0.8369, 0.0136], ["C", 0.0005, 0.3356, 0.014], ["Si", 0.1679, 0.6677, 0.0561], ["Si", 0.3336, 0.0011, 0.0552], ["Si", 0.1666, 0.1673, 0.0551], ["Si", 0.3347, 0.4994, 0.0546], ["Si", 0.5012, 0.8342, 0.0553], ["Si", 0.4997, 0.3337, 0.0548], ["Si", 0.6664, 0.6682, 0.0546], ["Si", 0.8337, 0.0014, 0.0545], ["Si", 0.667, 0.1668, 0.055], ["Si", 0.8329, 0.5, 0.0559], ["Si", 0.0007, 0.8342, 0.0554], ["Si", 0.9997, 0.3328, 0.0554], ["C", 0.1667, 0.5, 0.0691], ["C", 0.3333, 0.8333, 0.0691], ["C", 0.1667, 1.0, 0.0691], ["C", 0.3333, 0.3333, 0.0691], ["C", 0.5, 0.6667, 0.0691], ["C", 0.5, 0.1667, 0.0691], ["C", 0.6667, 0.5, 0.0691], ["C", 0.8333, 0.8333, 0.0691], ["C", 0.6667, 1.0, 0.0691], ["C", 0.8333, 0.3333, 0.0691], ["C", 0.0, 0.6667, 0.0691], ["C", 0.0, 0.1667, 0.0691], ["Si", 0.1667, 0.5, 0.1107], ["Si", 0.3333, 0.8333, 0.1107], ["Si", 0.1667, 1.0, 0.1107], ["Si", 0.3333, 0.3333, 0.1107], ["Si", 0.5, 0.6667, 0.1107], ["Si", 0.5, 0.1667, 0.1107], ["Si", 0.6667, 0.5, 0.1107], ["Si", 0.8333, 0.8333, 0.1107], ["Si", 0.6667, 1.0, 0.1107], ["Si", 0.8333, 0.3333, 0.1107], ["Si", 0.0, 0.6667, 0.1107], ["Si", 0.0, 0.1667, 0.1107], ["C", 0.1667, 0.6667, 0.1246], ["C", 0.3333, 0.0, 0.1246], ["C", 0.1667, 0.1667, 0.1246], ["C", 0.3333, 0.5, 0.1246], ["C", 0.5, 0.8333, 0.1246], ["C", 0.5, 0.3333, 0.1246], ["C", 0.6667, 0.6667, 0.1246], ["C", 0.8333, 0.0, 0.1246], ["C", 0.6667, 0.1667, 0.1246], ["C", 0.8333, 0.5, 0.1246], ["C", 0.0, 0.8333, 0.1246], ["C", 0.0, 0.3333, 0.1246], ["Si", 0.1667, 0.6667, 0.1661], ["Si", 0.3333, 0.0, 0.1661], ["Si", 0.1667, 0.1667, 0.1661], ["Si", 0.3333, 0.5, 0.1661], ["Si", 0.5, 0.8333, 0.1661], ["Si", 0.5, 0.3333, 0.1661], ["Si", 0.6667, 0.6667, 0.1661], ["Si", 0.8333, 0.0, 0.1661], ["Si", 0.6667, 0.1667, 0.1661], ["Si", 0.8333, 0.5, 0.1661], ["Si", 0.0, 0.8333, 0.1661], ["Si", 0.0, 0.3333, 0.1661], ["C", 1.0, 0.5, 0.1798], ["C", 0.1667, 0.8333, 0.1798], ["C", 0.0, 0.0, 0.1798], ["C", 0.1667, 0.3333, 0.1798], ["C", 0.3333, 0.6667, 0.1798], ["C", 0.3333, 0.1667, 0.1798], ["C", 0.5, 0.5, 0.1798], ["C", 0.6667, 0.8333, 0.1798], ["C", 0.5, 1.0, 0.1798], ["C", 0.6667, 0.3333, 0.1798], ["C", 0.8333, 0.6667, 0.1798], ["C", 0.8333, 0.1667, 0.1798], ["Si", 1.0, 0.5, 0.2214], ["Si", 0.1667, 0.8333, 0.2214], ["Si", 0.0, 0.0, 0.2214], ["Si", 0.1667, 0.3333, 0.2214], ["Si", 0.3333, 0.6667, 0.2214], ["Si", 0.3333, 0.1667, 0.2214], ["Si", 0.5, 0.5, 0.2214], ["Si", 0.6667, 0.8333, 0.2214], ["Si", 0.5, 1.0, 0.2214], ["Si", 0.6667, 0.3333, 0.2214], ["Si", 0.8333, 0.6667, 0.2214], ["Si", 0.8333, 0.1667, 0.2214], ["C", 0.1667, 0.6667, 0.2353], ["C", 0.3333, 0.0, 0.2353], ["C", 0.1667, 0.1667, 0.2353], ["C", 0.3333, 0.5, 0.2353], ["C", 0.5, 0.8333, 0.2353], ["C", 0.5, 0.3333, 0.2353], ["C", 0.6667, 0.6667, 0.2353], ["C", 0.8333, 0.0, 0.2353], ["C", 0.6667, 0.1667, 0.2353], ["C", 0.8333, 0.5, 0.2353], ["C", 0.0, 0.8333, 0.2353], ["C", 0.0, 0.3333, 0.2353], ["H", 0.1667, 0.6667, 0.2588], ["H", 0.3333, 0.0, 0.2588], ["H", 0.1667, 0.1667, 0.2588], ["H", 0.3333, 0.5, 0.2588], ["H", 0.5, 0.8333, 0.2588], ["H", 0.5, 0.3333, 0.2588], ["H", 0.6667, 0.6667, 0.2588], ["H", 0.8333, 0.0, 0.2588], ["H", 0.6667, 0.1667, 0.2588], ["H", 0.8333, 0.5, 0.2588], ["H", 0.0, 0.8333, 0.2588], ["H", 0.0, 0.3333, 0.2588], ["O", 0.4491, 0.3171, 0.6917], ["O", 0.4903, 0.9938, 0.9645], ["Hf", 0.5929, 0.427, 0.7222], ["O", 0.118, 0.5419, 0.749], ["Ta", 0.6546, 0.6617, 0.6607], ["O", 0.7661, 0.4893, 0.8461], ["Ta", 0.5776, 0.3253, 0.8188], ["O", 0.0137, 0.0002, 0.9627], ["O", 0.4688, 0.8699, 0.91], ["Hf", 0.1772, 0.1917, 0.9353], ["Hf", 0.3672, 0.7295, 0.8375], ["Ta", 0.1629, 0.5016, 0.6683], ["O", 0.3201, 0.3313, 0.9072], ["O", 0.649, 0.632, 0.745], ["O", 0.9851, 0.4227, 0.8064], ["O", 0.4202, 0.6652, 0.7546], ["O", 0.69, 0.0085, 0.7994], ["Hf", 0.1505, 0.8808, 0.8757], ["O", 0.8959, 0.94, 0.6979], ["O", 0.1053, 0.0029, 0.9075], ["O", 0.0183, 0.5163, 0.9676], ["O", 0.1325, 0.7787, 0.9116], ["O", 0.1663, 0.8932, 0.6894], ["O", 0.6733, 0.3474, 0.9645], ["Ta", 0.0003, 0.8332, 0.7824], ["O", 0.1736, 0.34, 0.6378], ["O", 0.3287, 0.1856, 0.6376], ["O", 0.0823, 0.2467, 0.7689], ["O", 0.9882, 0.0214, 0.6381], ["O", 0.8294, 0.2474, 0.7507], ["O", 0.1736, 0.5523, 0.9161], ["O", 0.1801, 0.8413, 0.6362], ["O", 0.6854, 0.7318, 0.8573], ["O", 0.1366, 0.2385, 0.8567], ["Hf", 0.6452, 0.0202, 0.9364], ["O", 0.32, 0.425, 0.797], ["O", 0.951, 0.3676, 0.8638], ["Hf", 0.2882, 0.7518, 0.7577], ["O", 0.5043, 0.504, 0.6385], ["O", 0.483, 0.9899, 0.6393], ["O", 0.8369, 0.7097, 0.9125], ["O", 0.8503, 0.4597, 0.9201], ["O", 0.1766, 0.7082, 0.8544], ["O", 0.7065, 0.5798, 0.6921], ["Ta", 0.9411, 0.1955, 0.8726], ["O", 0.3221, 0.6831, 0.6395], ["O", 0.8423, 0.1705, 0.6363], ["Ta", 0.0877, 0.9611, 0.7171], ["O", 0.5512, 0.9023, 0.8498], ["O", 0.3455, 0.6738, 0.9662], ["O", 0.6678, 0.8211, 0.637], ["O", 0.623, 0.2072, 0.8474], ["O", 0.8687, 0.0386, 0.8443], ["O", 0.7012, 0.9536, 0.7433], ["O", 0.13, 0.8334, 0.7496], ["O", 0.8488, 0.6673, 0.9651], ["O", 0.5533, 0.5107, 0.9617], ["Hf", 0.9315, 0.1195, 0.6701], ["O", 0.2181, 0.1114, 0.739], ["O", 0.1701, 0.8258, 0.9644], ["Ta", 0.6231, 0.1672, 0.6762], ["O", 0.7363, 0.0909, 0.686], ["O", 0.4334, 0.3775, 0.752], ["Ta", 0.4881, 0.5631, 0.7789], ["O", 0.3141, 0.1758, 0.963], ["Ta", 0.7171, 0.8767, 0.8252], ["Hf", 0.2886, 0.7467, 0.933], ["O", 0.9544, 0.7407, 0.8594], ["Hf", 0.0122, 0.8342, 0.9387], ["Ta", 0.7537, 0.6219, 0.8738], ["O", 0.6168, 0.4959, 0.7977], ["O", 0.3918, 0.2051, 0.806], ["Ta", 0.709, 0.5009, 0.9378], ["O", 0.3554, 0.0008, 0.8663], ["O", 0.9877, 0.6776, 0.8026], ["Hf", 0.2568, 0.2227, 0.7778], ["O", 0.8275, 0.1861, 0.961], ["O", 0.6081, 0.7586, 0.6916], ["O", 0.8241, 0.8291, 0.7996], ["O", 0.6385, 0.2412, 0.7871], ["O", 0.7533, 0.0799, 0.8922], ["O", 0.3389, 0.5579, 0.8601], ["O", 0.6151, 0.4789, 0.9009], ["Ta", 0.0078, 0.3697, 0.7687], ["O", 0.319, 0.4747, 0.6815], ["O", 0.4751, 0.3777, 0.8504], ["Ta", 0.3025, 0.8552, 0.6672], ["Ta", 0.7277, 0.8193, 0.7253], ["O", 0.8148, 0.6761, 0.6385], ["Ta", 0.5531, 0.0638, 0.8759], ["Ta", 0.3221, 0.3801, 0.8681], ["O", 0.0226, 0.2336, 0.9115], ["Ta", 0.6489, 0.0879, 0.7677], ["O", 0.1452, 0.3248, 0.9632], ["O", 0.4596, 0.965, 0.7549], ["O", 0.0322, 0.5033, 0.6383], ["O", 0.6544, 0.2948, 0.6416], ["O", 0.6727, 0.8754, 0.9618], ["O", 0.1397, 0.1486, 0.6874], ["Hf", 0.9945, 0.4005, 0.933], ["O", 0.526, 0.7084, 0.8104], ["O", 0.5809, 0.1509, 0.912], ["O", 0.6663, 0.2937, 0.7082], ["O", 0.4427, 0.0159, 0.6903], ["Hf", 0.9801, 0.5548, 0.8378], ["O", 0.1243, 0.0118, 0.7967], ["O", 0.0224, 0.3317, 0.6853], ["Ta", 0.3003, 0.2941, 0.6682], ["O", 0.9164, 0.8546, 0.7445], ["O", 0.2865, 0.7421, 0.7994], ["O", 0.2257, 0.6806, 0.69]]}, "structure_after_r2scan": {"lattice_angstrom": [[9.228, 5.328, 0.0], [-9.228, 5.328, 0.0], [0.0, 0.0, 45.484]], "sites_fractional": [["Si", 0.0026, 0.5, 0.6032], ["Si", 0.1665, 0.835, 0.6009], ["Si", 0.9951, 0.0029, 0.6031], ["Si", 0.1638, 0.3323, 0.6015], ["Si", 0.3311, 0.6707, 0.6032], ["Si", 0.3303, 0.1677, 0.6017], ["Si", 0.4987, 0.4988, 0.6012], ["Si", 0.6659, 0.8325, 0.6016], ["Si", 0.4979, 0.9989, 0.6021], ["Si", 0.6634, 0.3256, 0.6052], ["Si", 0.8315, 0.6674, 0.6028], ["Si", 0.829, 0.1648, 0.6025], ["C", 0.1652, 0.6672, 0.5882], ["C", 0.3331, 0.0023, 0.5883], ["C", 0.1641, 0.1665, 0.5883], ["C", 0.332, 0.5019, 0.5895], ["C", 0.4984, 0.8328, 0.5889], ["C", 0.5007, 0.3328, 0.5893], ["C", 0.6649, 0.665, 0.5879], ["C", 0.8298, 0.9996, 0.5881], ["C", 0.664, 0.1647, 0.5886], ["C", 0.8317, 0.4978, 0.5913], ["C", 0.9981, 0.8349, 0.5897], ["C", 0.9975, 0.3319, 0.5888], ["Si", 0.1664, 0.6664, 0.547], ["Si", 0.3336, 0.0008, 0.547], ["Si", 0.1658, 0.1663, 0.547], ["Si", 0.3331, 0.5008, 0.5473], ["Si", 0.4997, 0.8332, 0.5472], ["Si", 0.5008, 0.3332, 0.5474], ["Si", 0.6664, 0.6662, 0.5468], ["Si", 0.8326, 0.0, 0.5471], ["Si", 0.6661, 0.1662, 0.5473], ["Si", 0.8328, 0.4991, 0.5482], ["Si", 0.9994, 0.8337, 0.5475], ["Si", 0.9993, 0.3328, 0.5473], ["C", 0.1667, 0.5, 0.5334], ["C", 0.3333, 0.8333, 0.5334], ["C", 0.1667, 1.0, 0.5334], ["C", 0.3333, 0.3333, 0.5334], ["C", 0.5, 0.6667, 0.5334], ["C", 0.5, 0.1667, 0.5334], ["C", 0.6667, 0.5, 0.5334], ["C", 0.8333, 0.8333, 0.5334], ["C", 0.6667, 1.0, 0.5334], ["C", 0.8333, 0.3333, 0.5334], ["C", 0.0, 0.6667, 0.5334], ["C", 0.0, 0.1667, 0.5334], ["Si", 0.1667, 0.5, 0.4918], ["Si", 0.3333, 0.8333, 0.4918], ["Si", 0.1667, 1.0, 0.4918], ["Si", 0.3333, 0.3333, 0.4918], ["Si", 0.5, 0.6667, 0.4918], ["Si", 0.5, 0.1667, 0.4918], ["Si", 0.6667, 0.5, 0.4918], ["Si", 0.8333, 0.8333, 0.4918], ["Si", 0.6667, 1.0, 0.4918], ["Si", 0.8333, 0.3333, 0.4918], ["Si", 0.0, 0.6667, 0.4918], ["Si", 0.0, 0.1667, 0.4918], ["C", 0.1667, 0.6667, 0.4779], ["C", 0.3333, 0.0, 0.4779], ["C", 0.1667, 0.1667, 0.4779], ["C", 0.3333, 0.5, 0.4779], ["C", 0.5, 0.8333, 0.4779], ["C", 0.5, 0.3333, 0.4779], ["C", 0.6667, 0.6667, 0.4779], ["C", 0.8333, 0.0, 0.4779], ["C", 0.6667, 0.1667, 0.4779], ["C", 0.8333, 0.5, 0.4779], ["C", 0.0, 0.8333, 0.4779], ["C", 0.0, 0.3333, 0.4779], ["Si", 0.1667, 0.6667, 0.4364], ["Si", 0.3333, 0.0, 0.4364], ["Si", 0.1667, 0.1667, 0.4364], ["Si", 0.3333, 0.5, 0.4364], ["Si", 0.5, 0.8333, 0.4364], ["Si", 0.5, 0.3333, 0.4364], ["Si", 0.6667, 0.6667, 0.4364], ["Si", 0.8333, 0.0, 0.4364], ["Si", 0.6667, 0.1667, 0.4364], ["Si", 0.8333, 0.5, 0.4364], ["Si", 0.0, 0.8333, 0.4364], ["Si", 0.0, 0.3333, 0.4364], ["C", 1.0, 0.5, 0.4227], ["C", 0.1667, 0.8333, 0.4227], ["C", 0.0, 0.0, 0.4227], ["C", 0.1667, 0.3333, 0.4227], ["C", 0.3333, 0.6667, 0.4227], ["C", 0.3333, 0.1667, 0.4227], ["C", 0.5, 0.5, 0.4227], ["C", 0.6667, 0.8333, 0.4227], ["C", 0.5, 1.0, 0.4227], ["C", 0.6667, 0.3333, 0.4227], ["C", 0.8333, 0.6667, 0.4227], ["C", 0.8333, 0.1667, 0.4227], ["Si", 1.0, 0.5, 0.3811], ["Si", 0.1667, 0.8333, 0.3811], ["Si", 0.0, 0.0, 0.3811], ["Si", 0.1667, 0.3333, 0.3811], ["Si", 0.3333, 0.6667, 0.3811], ["Si", 0.3333, 0.1667, 0.3811], ["Si", 0.5, 0.5, 0.3811], ["Si", 0.6667, 0.8333, 0.3811], ["Si", 0.5, 1.0, 0.3811], ["Si", 0.6667, 0.3333, 0.3811], ["Si", 0.8333, 0.6667, 0.3811], ["Si", 0.8333, 0.1667, 0.3811], ["C", 0.1667, 0.6667, 0.3672], ["C", 0.3333, 0.0, 0.3672], ["C", 0.1667, 0.1667, 0.3672], ["C", 0.3333, 0.5, 0.3672], ["C", 0.5, 0.8333, 0.3672], ["C", 0.5, 0.3333, 0.3672], ["C", 0.6667, 0.6667, 0.3672], ["C", 0.8333, 0.0, 0.3672], ["C", 0.6667, 0.1667, 0.3672], ["C", 0.8333, 0.5, 0.3672], ["C", 0.0, 0.8333, 0.3672], ["C", 0.0, 0.3333, 0.3672], ["H", 0.1667, 0.6667, 0.3437], ["H", 0.3333, 0.0, 0.3437], ["H", 0.1667, 0.1667, 0.3437], ["H", 0.3333, 0.5, 0.3437], ["H", 0.5, 0.8333, 0.3437], ["H", 0.5, 0.3333, 0.3437], ["H", 0.6667, 0.6667, 0.3437], ["H", 0.8333, 0.0, 0.3437], ["H", 0.6667, 0.1667, 0.3437], ["H", 0.8333, 0.5, 0.3437], ["H", 0.0, 0.8333, 0.3437], ["H", 0.0, 0.3333, 0.3437], ["Si", 0.0046, 0.5018, 0.002], ["Si", 0.1706, 0.8307, 0.0007], ["Si", 0.0022, 0.9991, 0.9996], ["Si", 0.1638, 0.3306, 0.9993], ["Si", 0.3375, 0.6656, 0.0018], ["Si", 0.3323, 0.1677, 0.999], ["Si", 0.5092, 0.5003, 0.9976], ["Si", 0.6673, 0.8382, 0.9981], ["Si", 0.4985, 0.9985, 0.0011], ["Si", 0.6663, 0.3313, 0.0009], ["Si", 0.8356, 0.6651, 0.0019], ["Si", 0.8328, 0.1692, 0.9982], ["C", 0.1706, 0.6671, 0.0152], ["C", 0.3328, 0.0011, 0.0135], ["C", 0.1659, 0.1657, 0.0136], ["C", 0.3367, 0.4959, 0.0122], ["C", 0.5023, 0.8339, 0.0146], ["C", 0.5, 0.3322, 0.0135], ["C", 0.6693, 0.6704, 0.0126], ["C", 0.8362, 0.0026, 0.0121], ["C", 0.6672, 0.1656, 0.0138], ["C", 0.8345, 0.4987, 0.0146], ["C", 0.0028, 0.833, 0.0136], ["C", 0.9994, 0.3319, 0.0138], ["Si", 0.1675, 0.6671, 0.056], ["Si", 0.3331, 0.0004, 0.0552], ["Si", 0.1663, 0.1665, 0.0551], ["Si", 0.3343, 0.4985, 0.0546], ["Si", 0.5009, 0.8335, 0.0555], ["Si", 0.4994, 0.333, 0.055], ["Si", 0.6664, 0.6675, 0.0548], ["Si", 0.8339, 0.0008, 0.0545], ["Si", 0.6671, 0.1665, 0.0552], ["Si", 0.8333, 0.4994, 0.0558], ["Si", 0.0006, 0.8335, 0.0554], ["Si", 0.9994, 0.3322, 0.0553], ["C", 0.1667, 0.5, 0.0691], ["C", 0.3333, 0.8333, 0.0691], ["C", 0.1667, 1.0, 0.0691], ["C", 0.3333, 0.3333, 0.0691], ["C", 0.5, 0.6667, 0.0691], ["C", 0.5, 0.1667, 0.0691], ["C", 0.6667, 0.5, 0.0691], ["C", 0.8333, 0.8333, 0.0691], ["C", 0.6667, 1.0, 0.0691], ["C", 0.8333, 0.3333, 0.0691], ["C", 0.0, 0.6667, 0.0691], ["C", 0.0, 0.1667, 0.0691], ["Si", 0.1667, 0.5, 0.1107], ["Si", 0.3333, 0.8333, 0.1107], ["Si", 0.1667, 1.0, 0.1107], ["Si", 0.3333, 0.3333, 0.1107], ["Si", 0.5, 0.6667, 0.1107], ["Si", 0.5, 0.1667, 0.1107], ["Si", 0.6667, 0.5, 0.1107], ["Si", 0.8333, 0.8333, 0.1107], ["Si", 0.6667, 1.0, 0.1107], ["Si", 0.8333, 0.3333, 0.1107], ["Si", 0.0, 0.6667, 0.1107], ["Si", 0.0, 0.1667, 0.1107], ["C", 0.1667, 0.6667, 0.1246], ["C", 0.3333, 0.0, 0.1246], ["C", 0.1667, 0.1667, 0.1246], ["C", 0.3333, 0.5, 0.1246], ["C", 0.5, 0.8333, 0.1246], ["C", 0.5, 0.3333, 0.1246], ["C", 0.6667, 0.6667, 0.1246], ["C", 0.8333, 0.0, 0.1246], ["C", 0.6667, 0.1667, 0.1246], ["C", 0.8333, 0.5, 0.1246], ["C", 0.0, 0.8333, 0.1246], ["C", 0.0, 0.3333, 0.1246], ["Si", 0.1667, 0.6667, 0.1661], ["Si", 0.3333, 0.0, 0.1661], ["Si", 0.1667, 0.1667, 0.1661], ["Si", 0.3333, 0.5, 0.1661], ["Si", 0.5, 0.8333, 0.1661], ["Si", 0.5, 0.3333, 0.1661], ["Si", 0.6667, 0.6667, 0.1661], ["Si", 0.8333, 0.0, 0.1661], ["Si", 0.6667, 0.1667, 0.1661], ["Si", 0.8333, 0.5, 0.1661], ["Si", 0.0, 0.8333, 0.1661], ["Si", 0.0, 0.3333, 0.1661], ["C", 1.0, 0.5, 0.1798], ["C", 0.1667, 0.8333, 0.1798], ["C", 0.0, 0.0, 0.1798], ["C", 0.1667, 0.3333, 0.1798], ["C", 0.3333, 0.6667, 0.1798], ["C", 0.3333, 0.1667, 0.1798], ["C", 0.5, 0.5, 0.1798], ["C", 0.6667, 0.8333, 0.1798], ["C", 0.5, 1.0, 0.1798], ["C", 0.6667, 0.3333, 0.1798], ["C", 0.8333, 0.6667, 0.1798], ["C", 0.8333, 0.1667, 0.1798], ["Si", 1.0, 0.5, 0.2214], ["Si", 0.1667, 0.8333, 0.2214], ["Si", 0.0, 0.0, 0.2214], ["Si", 0.1667, 0.3333, 0.2214], ["Si", 0.3333, 0.6667, 0.2214], ["Si", 0.3333, 0.1667, 0.2214], ["Si", 0.5, 0.5, 0.2214], ["Si", 0.6667, 0.8333, 0.2214], ["Si", 0.5, 1.0, 0.2214], ["Si", 0.6667, 0.3333, 0.2214], ["Si", 0.8333, 0.6667, 0.2214], ["Si", 0.8333, 0.1667, 0.2214], ["C", 0.1667, 0.6667, 0.2353], ["C", 0.3333, 0.0, 0.2353], ["C", 0.1667, 0.1667, 0.2353], ["C", 0.3333, 0.5, 0.2353], ["C", 0.5, 0.8333, 0.2353], ["C", 0.5, 0.3333, 0.2353], ["C", 0.6667, 0.6667, 0.2353], ["C", 0.8333, 0.0, 0.2353], ["C", 0.6667, 0.1667, 0.2353], ["C", 0.8333, 0.5, 0.2353], ["C", 0.0, 0.8333, 0.2353], ["C", 0.0, 0.3333, 0.2353], ["H", 0.1667, 0.6667, 0.2588], ["H", 0.3333, 0.0, 0.2588], ["H", 0.1667, 0.1667, 0.2588], ["H", 0.3333, 0.5, 0.2588], ["H", 0.5, 0.8333, 0.2588], ["H", 0.5, 0.3333, 0.2588], ["H", 0.6667, 0.6667, 0.2588], ["H", 0.8333, 0.0, 0.2588], ["H", 0.6667, 0.1667, 0.2588], ["H", 0.8333, 0.5, 0.2588], ["H", 0.0, 0.8333, 0.2588], ["H", 0.0, 0.3333, 0.2588], ["O", 0.4393, 0.311, 0.6927], ["O", 0.4953, 0.9959, 0.9655], ["Hf", 0.5918, 0.4126, 0.7211], ["O", 0.1112, 0.5295, 0.7489], ["Ta", 0.6536, 0.6564, 0.6603], ["O", 0.7543, 0.4648, 0.8462], ["Ta", 0.5649, 0.3096, 0.8189], ["O", 0.0137, 0.9902, 0.9625], ["O", 0.4611, 0.8402, 0.9119], ["Hf", 0.1759, 0.1809, 0.9352], ["Hf", 0.3585, 0.7313, 0.8389], ["Ta", 0.1563, 0.4942, 0.6686], ["O", 0.3132, 0.3309, 0.9078], ["O", 0.6395, 0.6173, 0.7453], ["O", 0.9792, 0.3987, 0.8051], ["O", 0.4097, 0.6501, 0.7546], ["O", 0.6891, 0.9984, 0.8004], ["Hf", 0.143, 0.8505, 0.8747], ["O", 0.8948, 0.9277, 0.6982], ["O", 0.1118, 0.9878, 0.9067], ["O", 0.0198, 0.5072, 0.9666], ["O", 0.1227, 0.754, 0.9112], ["O", 0.1743, 0.8898, 0.6895], ["O", 0.6701, 0.3404, 0.9651], ["Ta", 0.9907, 0.8144, 0.7819], ["O", 0.1685, 0.3363, 0.6381], ["O", 0.3248, 0.1808, 0.6376], ["O", 0.0743, 0.2272, 0.7668], ["O", 0.9835, 0.0199, 0.6381], ["O", 0.8191, 0.2344, 0.7504], ["O", 0.1628, 0.519, 0.9157], ["O", 0.1836, 0.8414, 0.6366], ["O", 0.6802, 0.7112, 0.8569], ["O", 0.1335, 0.2359, 0.857], ["Hf", 0.6327, 0.999, 0.937], ["O", 0.3086, 0.4092, 0.7956], ["O", 0.9336, 0.3407, 0.8631], ["Hf", 0.2814, 0.7393, 0.7578], ["O", 0.5013, 0.4995, 0.6387], ["O", 0.489, 0.9902, 0.6386], ["O", 0.8321, 0.6939, 0.9124], ["O", 0.8397, 0.4414, 0.9206], ["O", 0.1522, 0.667, 0.8546], ["O", 0.7034, 0.5746, 0.6925], ["Ta", 0.9356, 0.1758, 0.8726], ["O", 0.3223, 0.6816, 0.6398], ["O", 0.8199, 0.1627, 0.6385], ["Ta", 0.0834, 0.9429, 0.7169], ["O", 0.5612, 0.8839, 0.8508], ["O", 0.3437, 0.6671, 0.9666], ["O", 0.6654, 0.8173, 0.6375], ["O", 0.5964, 0.1841, 0.8483], ["O", 0.8634, 0.013, 0.8463], ["O", 0.697, 0.9355, 0.745], ["O", 0.1239, 0.8168, 0.7489], ["O", 0.8474, 0.6606, 0.9652], ["O", 0.5517, 0.5056, 0.9623], ["Hf", 0.928, 0.1105, 0.671], ["O", 0.2128, 0.0954, 0.7382], ["O", 0.1667, 0.8175, 0.9641], ["Ta", 0.6335, 0.1523, 0.6725], ["O", 0.7386, 0.0743, 0.6888], ["O", 0.4341, 0.3607, 0.7524], ["Ta", 0.4798, 0.5496, 0.7787], ["O", 0.3142, 0.1725, 0.9633], ["Ta", 0.7085, 0.8568, 0.8254], ["Hf", 0.2735, 0.7133, 0.932], ["O", 0.9464, 0.7182, 0.8597], ["Hf", 0.0115, 0.8233, 0.9381], ["Ta", 0.7458, 0.601, 0.8739], ["O", 0.6065, 0.4826, 0.7991], ["O", 0.3782, 0.189, 0.8069], ["Ta", 0.7036, 0.4933, 0.9385], ["O", 0.3467, 0.9247, 0.8614], ["O", 0.9772, 0.6572, 0.802], ["Hf", 0.2513, 0.208, 0.7766], ["O", 0.8226, 0.1769, 0.9612], ["O", 0.6024, 0.7487, 0.6917], ["O", 0.818, 0.8121, 0.7992], ["O", 0.6301, 0.224, 0.7886], ["O", 0.7419, 0.0682, 0.893], ["O", 0.3414, 0.5593, 0.8601], ["O", 0.607, 0.4654, 0.9017], ["Ta", 0.0024, 0.3523, 0.767], ["O", 0.3127, 0.4684, 0.6817], ["O", 0.4651, 0.3633, 0.8513], ["Ta", 0.3076, 0.8475, 0.6666], ["Ta", 0.7221, 0.8041, 0.7253], ["O", 0.8153, 0.6728, 0.6388], ["Ta", 0.5493, 0.0406, 0.8755], ["Ta", 0.3185, 0.3793, 0.8686], ["O", 0.009, 0.2074, 0.9119], ["Ta", 0.6443, 0.0728, 0.7683], ["O", 0.1392, 0.3104, 0.9632], ["O", 0.4551, 0.9516, 0.7558], ["O", 0.0282, 0.5011, 0.6388], ["O", 0.6515, 0.2936, 0.6408], ["O", 0.6679, 0.8636, 0.9625], ["O", 0.1351, 0.1447, 0.6877], ["Hf", 0.9785, 0.3754, 0.9336], ["O", 0.5179, 0.6951, 0.81], ["O", 0.5468, 0.1163, 0.9112], ["O", 0.662, 0.2812, 0.7039], ["O", 0.4531, 0.0037, 0.6893], ["Hf", 0.9643, 0.5254, 0.8362], ["O", 0.116, 0.9935, 0.7957], ["O", 0.0161, 0.3261, 0.6861], ["Ta", 0.2943, 0.2877, 0.668], ["O", 0.9081, 0.8293, 0.7435], ["O", 0.2822, 0.7363, 0.7997], ["O", 0.2221, 0.6728, 0.6904]]}, "definitions": "The barrier for holes is the channel's valence edge less the insulator's, and that for electrons is the insulator's conduction edge less the channel's. By our own rule, the glass's valence edge passes over one filled level for every 20 anions, which in oxides usually puts it 0.2 to 0.7 eV under the highest, and with nitrogen can put it further. Its conduction edge passes over up to as many empty levels that are spread over fewer than ten atoms.", "run_times": ["r²SCAN and HSE06 on the channel's crystal (8 atoms): 8 s on 16 vCPUs (Intel Xeon).", "melt, quench and vibrations of the glass with PET-MAD, 6 runs (99 atoms): 2,014 to 2,420 s each on 4 vCPUs (AMD EPYC).", "r²SCAN relaxation of the glass in the DFT code, 6 runs (99 atoms): 110 to 450 s each on 16 vCPUs (AMD EPYC, Intel Xeon).", "levels of the glass in the DFT code, once with HSE06 and twice with dielectric-dependent PBE0, 6 runs (99 atoms): 310 to 580 s each on 16 vCPUs (AMD EPYC, Intel Xeon).", "melt and quench of the insulator on the channel with PET-MAD, 10 runs (279 atoms): 1,137 to 3,322 s each on 16 vCPUs (AMD EPYC, Intel Xeon).", "r²SCAN relaxation of the stack in the DFT code, 10 runs (375 atoms): 276 to 710 s each on 16 vCPUs (AMD EPYC, Intel Xeon)."]}